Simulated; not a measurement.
{"fragment": "TaCl4", "formula": "TaCl4", "face": "ε-TaN(10-11)", "about": "Part of a network of reactions for the thermal atomic layer deposition of TaN on itself. The slab was cut from the crystal at rev-vdW-DF2's lattice (a = 5.210, c = 2.913 Å), and is 9.2 Å thick, with its lowest 58% of atoms held and N outermost. In rev-vdW-DF2 it had the lowest surface energy of 12 endings with the film's own formula, of 4 low-index faces that aren't polar, each in its smallest cell. In rev-vdW-DF2's tests of this slab with Cl, CO and an adatom, a finer k-mesh than the energies' moved an energy of adsorption by up to 0.02 eV (0.7%), a wider cell (where the site was the same) by 0.006 eV (0.3%), and more held layers by 0.03 eV (1.1%), where the percentages are of those energies' mean size. Vibrations are taken on a rigid slab, so by the reduced mass the stretch of a bond to one of its N, other than H's, can be a quarter or more too low. The film is taken to be this form of the crystal, though it may grow in another, or be amorphous.", "method": "Plane-wave PAW DFT. rev-vdW-DF2 made the structures and vibrations, from starts that learned potentials proposed, and r²SCAN+rVV10, optB88-vdW and RPBE are single points on those structures. optB88-vdW is close kin to rev-vdW-DF2, so their agreement shows little, and RPBE has no dispersion, so it binds large fragments too weakly. A star marks what is adsorbed. Each fragment is alone in its cell on a clean face, where a film that grows is crowded and rough. Energies are electronic, with no zero-point energy unless they say so. The slab is Ta48N48, with its lowest 56 atoms held, in a cell of 1.12 nm² by 25 Å, with a dipole correction. Its k-mesh is 2×2 shifted for structures and 3×3 shifted for energies, which are extrapolated from a Gaussian smearing of 0.2 eV. Each energy had a search for lower electronic states. rev-vdW-DF2's also tested for a magnet, and the other methods have spin only where it found one. Free molecules and solids were relaxed in rev-vdW-DF2 too, in cells and meshes of their own, and each method has one cutoff for them and the slab. Atoms count as bonded within 1.22 times the sum of their covalent radii plus 0.1 Å, and hollows of different stacking aren't told apart. Wavenumbers are with the slab held still, so by the reduced mass the stretch of a bond to one of its atoms is too low, by up to about half where that atom is much the lighter.", "search": "The learned potential PET-MAD relaxed 112 starts, which were made by docking it at random sites. It then tried 96 changes to the lowest. Another learned potential relaxed 144 more starts. DFT relaxed 3 of the proposed structures.", "known_errors": ["Against 9 binding energies of H, O and small molecules on Ru, Rh and Ir, derived from measurements, the mean absolute error was 0.33 eV (29% of the mean size) in rev-vdW-DF2, 0.49 (43%) in r²SCAN+rVV10, 0.33 (29%) in optB88-vdW and 0.29 (25%) in RPBE. In rev-vdW-DF2, all of them were too strong. RPBE's error is mostly that of NH₃ and two alkanes, which it binds too weakly or not at all. In rev-vdW-DF2, 7 differences between them of over 0.2 eV (0.61 on average) were 25% off, and 100% had the right sign. So rev-vdW-DF2 missed our pass mark (0.2 eV and 25%, with differences under 50% off and 85% right in sign). Trends between faces are barely tested. No measured case had a halogen, a precursor or a large ligand, or was on Mo or a compound.", "In all 26 whole reactions that were checked against tabulated enthalpies (of metal halides, carbonyls and RuO₄), all four methods put the way from the gaseous precursor to the film too far uphill, by a mean 1.6 to 1.9 eV a molecule (47% to 57% of the mean size). Their spread doesn't show this error, and how it's shared among the steps is unknown.", "A random 75 early fragments were searched again, about three times as hard and from another seed. In rev-vdW-DF2 that found a state over 0.1 eV lower (3% of a mean formation energy) in 6 of them, by at most 0.8 eV. The larger ones among them had had about 50 to 65 starts on PET-MAD, where later ones have 112."], "first_starts_that_became_something_else_on_PET-MAD": {"TaCl3* + Cl*": 34, "TaCl2* + 2 Cl*": 3}, "adsorption_energy_eV": {"reaction": "TaCl4(g) → TaCl4*", "unpaired_electrons_in_the_gas": 1, "rev-vdW-DF2": -5.15, "r²SCAN+rVV10": -5.41, "optB88-vdW": -5.17, "RPBE": -3.26, "range": "2.15 eV, 45% of their mean size (0.26 eV without RPBE)", "signs": "agree"}, "formation_energy_eV": {"reaction": "Ta(solid) + 4 HCl(g) → TaCl4* + 2 H2(g)", "rev-vdW-DF2": -7.41, "r²SCAN+rVV10": -7.96, "optB88-vdW": -7.74, "RPBE": -5.63, "range": "2.33 eV, 32% of their mean size (0.55 eV without RPBE)", "signs": "agree"}, "desorption": {"about": "Whole, by detailed balance with an ideal gas, assuming that every collision sticks with no barrier, on 15 sites a nm². It may react sooner. The adsorbate's atoms vibrate harmonically on a rigid slab, with imaginary modes and those under 50 cm⁻¹ raised to that, which understates the entropy of what is loosely bound.", "°C": [200, 300, 400], "rev-vdW-DF2_zero_point_change_on_adsorbing_eV": 0.03, "free_energy_of_adsorption_at_10_Pa_eV": {"rev-vdW-DF2": [-3.67, -3.37, -3.08], "r²SCAN+rVV10": [-3.93, -3.64, -3.35], "optB88-vdW": [-3.69, -3.39, -3.1], "RPBE": [-1.78, -1.48, -1.19]}, "log10_rate_constant_per_s": {"rev-vdW-DF2": [-35.4, -26.0, -19.5], "r²SCAN+rVV10": [-38.2, -28.4, -21.5], "optB88-vdW": [-35.6, -26.2, -19.7], "RPBE": [-15.3, -9.4, -5.3], "range": [22.9, 19.0, 16.2], "range_without_RPBE": [2.8, 2.4, 2.0]}}, "in_rev-vdW-DF2": {"bonded": "Ta to 2 N and 4 Ta; Cl to 1 Ta (×2); Cl to 2 Ta", "bonds_to_the_slab_Å": {"Ta1–N(s)": [2.09, 2.28], "Ta1–Ta(s)": [2.65, 3.27, 3.52, 3.64], "Cl3–Ta(s)": [2.71], "Cl4–Ta(s)": [2.48], "Cl5–Ta(s)": [2.53, 2.86]}, "own_bonds_Å": {"Ta1–Cl2": 2.36, "Ta1–Cl3": 2.46, "Ta1–Cl4": 2.6, "Ta1–Cl5": 2.72}, "bader_charge_e": -0.57, "bader_charges_e": {"Ta1": 1.88, "Cl2": -0.58, "Cl3": -0.62, "Cl4": -0.62, "Cl5": -0.63}, "work_function_eV": {"clean": 4.28, "with_it": 5.0}, "d_band_centre_of_the_bonded_atoms_when_clean_eV": 0.92, "largest_move_of_a_slab_atom_Å": 0.14, "wavenumbers_cm-1": "49 74 81 94 111 120 138 157 164 175 181 248 274 277 332", "poses_and_their_eV_above_it_on_the_structures_mesh": [["Ta to 2 N and 4 Ta; Cl to 1 Ta (×2); Cl to 2 Ta", 0.0], ["Ta to 2 N and 4 Ta; Cl to 2 Ta; Cl to 1 Ta (×2)", 0.17], ["Ta to 1 N and 4 Ta; Cl to 1 Ta (×3)", 0.33]], "structure_Å": "Ta1 0.00 0.00 1.14; Cl2 -0.63 -1.07 3.14; Cl3 1.58 1.77 1.77; Cl4 -2.01 1.49 1.84; Cl5 2.23 -1.54 1.40; Ta(s) -0.89 -0.23 -1.35; Ta(s) 1.07 2.39 -0.81; Ta(s) 1.06 -2.85 -0.85; N(s) 1.15 0.33 -0.80; Ta(s) -2.03 2.38 -0.48; N(s) -0.43 -1.76 0.10; Ta(s) 3.32 -0.25 -0.49"}, "run_times": ["a search for a fragment's poses with the learned potential PET-MAD (101 atoms): 540 s on 16 vCPUs (AMD EPYC).", "relaxations with a learned potential, and not DFT (101 atoms): 22 s on one shared H100.", "rev-vdW-DF2 relaxation of a slab, 4 runs (96 to 101 atoms): 72 to 306 s each on 16 vCPUs (AMD EPYC, Intel Xeon).", "rev-vdW-DF2 single point on a slab, with a search for lower electronic states, 3 runs (96 to 101 atoms): 51 to 1,028 s each on 16 vCPUs (AMD EPYC, Intel Xeon).", "r²SCAN+rVV10 single point on a slab, with a search for lower electronic states, 2 runs (96 to 101 atoms): 277 to 514 s each on 16 vCPUs (AMD EPYC, Intel Xeon).", "optB88-vdW single point on a slab, with a search for lower electronic states, 2 runs (96 to 101 atoms): 78 to 269 s each on 16 vCPUs (AMD EPYC, Intel Xeon).", "RPBE single point on a slab, with a search for lower electronic states, 2 runs (96 to 101 atoms): 132 to 153 s each on 16 vCPUs (Intel Xeon).", "rev-vdW-DF2 force constants of an adsorbate by finite differences in the DFT code (101 atoms): 2,220 s on 16 vCPUs (Intel Xeon)."]}